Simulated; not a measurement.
{"formula": "Sr10Mg5W2Mo3O30", "space_group": "C2/m", "property": "band gap", "method": {"name": "HSE06, without phonons or spin–orbit coupling, but for the values that name the coupling", "program": "dft", "known_error": "In our tests on 25 oxides of early transition metals to which it gave 2 to 4 eV, HSE06 missed the measured gap, mostly an edge of absorption, by 0.4 eV on average, and was usually too wide."}, "notes": ["Whether the gap is direct is left open, since the calculated cell is nearly 5 copies of a smaller one, whose bands it folds together.", "The change that spin–orbit coupling makes to the gap is from HSE06 made self-consistent with it."], "values": {"band_gap_eV": 3.57, "gap_type": null, "least_direct_gap_eV": null, "band_gap_with_spin_orbit_eV": 3.57}, "structure": {"cell": {"a": 7.868, "b": 7.964, "c": 20.058, "beta": 101.31}, "sites": [["Sr", "4g", 0, 0.2498, 0], ["Sr", "8j", 0.1004, 0.25, 0.2008], ["Sr", "8j", 0.2001, 0.2501, 0.4002], ["Mg", "2c", 0, 0, 0.5], ["Mg", "4i", 0.2001, 0, 0.8999], ["Mg", "4i", 0.4, 0, 0.3002], ["W", "4i", 0.3001, 0, 0.1002], ["Mo", "2d", 0, 0.5, 0.5], ["Mo", "4i", 0.0998, 0, 0.6998], ["O", "4h", 0, 0.259, 0.5], ["O", "4i", 0.052, 0, 0.0859], ["O", "4i", 0.087, 0, 0.6035], ["O", "4i", 0.1128, 0, 0.796], ["O", "4i", 0.1479, 0, 0.3143], ["O", "4i", 0.2523, 0, 0.486], ["O", "4i", 0.2875, 0, 0.0037], ["O", "4i", 0.3127, 0, 0.1967], ["O", "4i", 0.3476, 0, 0.7137], ["O", "4i", 0.4518, 0, 0.8855], ["O", "4i", 0.4871, 0, 0.4038], ["O", "8j", 0.0999, 0.241, 0.6997], ["O", "8j", 0.1999, 0.2589, 0.8998]], "relaxed_in": "r²SCAN", "starting_structure": "a calculated one from the Materials Project"}, "ground_state": {"method": "r²SCAN", "program": "dft", "energy_above_hull_meV_per_atom": 0, "band_gap_eV": 2.59, "band_gap_with_spin_orbit_eV": 2.59, "magnetic_order": "none"}, "notes_on_the_results": {"notes": ["The remaining notes are on the crystal's structure and ground state.", "The crystal's relaxation began in space group P-1 with 50 atoms in the primitive cell, and ended within 0.03 Å of the higher symmetry of space group C2/m."]}, "run_times": {"this_property": ["HSE06 single point with band energies (50 atoms, 16 k-points, bands at 6 k-points): 89 s on 32 vCPUs (Intel Xeon).", "HSE06 single point (50 atoms, 9 k-points): 27 s on 16 vCPUs (AMD EPYC).", "HSE06+SOC single point (50 atoms, 9 k-points): 2.0 min on 32 vCPUs (AMD EPYC).", "Together these used 2.0 vCPU-hours."]}}